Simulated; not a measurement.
{"formula": "Ni5Pd", "space_group": "Pmmn", "property": "magnetocrystalline anisotropy and orbital moments", "method": {"name": "r²SCAN with spin–orbit coupling, in the projected form, by second variation, summed by tetrahedra, without the spins' canting", "program": "dft", "known_error": "On 20 ferromagnetic metals in our tests, given their measured structures and orders, it had the measured easy direction for 16 and the anisotropy constant within a factor of two for 10, but another order can reverse its sign. r²SCAN has no unique form for spins that can tilt. On 60 random magnets with small cells, in the DFT code but with smearing, older PAW data and coarser k-meshes, the spin–orbit part in its multicollinear form, which we trust less, differed from the projected form's by a median of 21%, and had the other sign for 6."}, "notes": ["The anisotropy is for 0 K, and includes the dipolar energy. We haven't tested the orbital moments against measurements.", "An element's sites are numbered as they come in the structure.", "The remaining notes are on the crystal's structure and ground state.", "r²SCAN can give a metal moments that are too large, or that the real one lacks, and can choose the wrong order."], "caution": "Some of these results are doubtful; see the notes after them.", "structure": {"origin_choice": 2, "cell": {"a": 3.545, "b": 7.578, "c": 5.07}, "sites": [["Ni", "2a", 0.25, 0.25, 0.1237], ["Ni", "4e", 0.25, 0.5776, 0.118], ["Ni", "4e", 0.25, 0.5839, 0.6352], ["Pd", "2a", 0.25, 0.25, 0.6252]], "relaxed_in": "r²SCAN", "starting_structure": "a calculated one from the Alexandria database"}, "values": {"anisotropy_constant_MJ_per_m3": 0.071, "anisotropy_energy_meV_per_magnetic_atom": 0.006, "easy_axis": "a", "hard_axis": "b", "direction_is_clear_of_the_k_point_error": false, "spin_magnetisation_T": 0.72, "orbital_moments_μB": {"spins along a": {"Ni1": 0.059, "Ni2": 0.057, "Ni3": 0.061, "Pd": 0.025}, "spins along c": {"Ni1": 0.057, "Ni2": 0.057, "Ni3": 0.06, "Pd": 0.025}}}, "ground_state": {"method": "r²SCAN", "program": "dft", "energy_above_hull_meV_per_atom": 36, "magnetic_order": "ferromagnetic"}, "notes_on_the_results": {"notes": ["Spin–orbit coupling is added to the collinear state by second variation. In r²SCAN the spin moments within atomic spheres are Ni1 0.88, Ni2 0.86, Ni3 0.87, Pd 0.27 μB.", "The easiest direction comes out as a. Spins along c cost 0.0060 meV per magnetic atom more, and along b, the hardest, 0.0078. The barrier between the first two is K = 0.071 MJ/m³, to within about 0.037 from the k-points and how they are summed. K is too near its error, so which direction is easier isn't settled.", "In meV per magnetic atom, the energy along c less that along a is made of +0.0044 from spin–orbit coupling in second variation with smearing, +0.0012 from removing the smearing and +0.0004 from the dipolar fields between the atoms (without a sample's shape). Half the change in each element's spin–orbit energy is Ni +0.0212, Pd −0.0172. That splits what two elements cause together equally between them, and would add up to the first part if second order were exact.", "Orbital moments are means over a site's atoms, projected on orthogonalised (Löwdin) atomic orbitals, in second variation, and positive where parallel to the atom's spin.", "The anisotropy field 2|K|/M would be 0.248 T and the hardness 0.42, but no field, magnetic hardness or energy product is given as a value, since K's sign isn't settled.", "The elements' parts nearly cancel, so second variation may be far off a self-consistent result.", "The dipolar part is summed over the spin density of the run without spin–orbit coupling. It leaves out each atom's field on itself, taking an atom to be all the points that lie nearest to it.", "In its projected form, r²SCAN sees the spin density only along the direction that is being tested, so a tilt of the spins away from that direction has no exchange field. Symmetry lets the spins cant when they lie along some of these directions. The projected form leaves out the energy of that canting, which can exceed the whole anisotropy, and reverse its sign.", "The finest k-mesh has 9,720 points. The directions' energies are summed on it by tetrahedra, which have no smearing but converge more slowly with the k-mesh. The density, the spin and orbital moments and the elements' shares have a Gaussian smearing of 0.1 eV. The PAW data and the cutoff, of 528 eV, are the defaults of the DFT code."]}, "run_times": {"this_property": ["r²SCAN single point (12 atoms, 360 k-points, spin-polarised): 43 s on 8 vCPUs (Intel Xeon).", "NumPy and SciPy, dipolar sum over the spin density: 5 s on 8 vCPUs (Intel Xeon).", "r²SCAN single point with force-theorem magnetic anisotropy, continued from the converged state, 2 runs (12 atoms, 360 k-points, spin-polarised): 6.1 min (2,880-point k-mesh for the non-self-consistent bands) and 11 min (9,720-point k-mesh for the non-self-consistent bands) on 8 vCPUs (Intel Xeon).", "Together these used 2.3 vCPU-hours."]}}